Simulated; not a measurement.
{"formula": "ScIrCuSi2", "space_group": "I-4m2", "property": "relaxed structure and formation energy", "method": {"name": "r²SCAN", "program": "dft", "known_error": "On alloys and other crystals with few anions or none in our tests, it missed measured formation enthalpies by 0.05 eV per atom and volumes by 1.5% on average. Its competing phases and elements may have used any of our builds. Put on one zero, their energies agreed within 0.13 meV per atom in nine of ten, but about one magnetic run in fifty ended in another state."}, "notes": ["A learned potential took the relaxation's first steps, and DFT finished it. No distortion of lower symmetry was looked for, except any that an order of spins or orbitals brings, so the crystal may be unstable against one.", "The values with spin–orbit coupling rest on a further run, with no atom moved. All the others leave it out.", "The hull is built from a list of measured and predicted phases of these elements, in the same method. Most of those were relaxed by a learned potential and then loosely by DFT, which in a few left the potential's cell as it was.", "In our tests the cohesive energies of 22 transition metals missed by 0.4 eV per atom on average, and a compound carries its elements' errors in proportion.", "The states at the Fermi level are averaged over about 0.1 eV.", "The formation energy is relative to hcp Sc (ferromagnetic in r²SCAN, unlike the real metal; the moments lower that metal by about 40 meV per Sc atom), fcc Ir, fcc Cu and diamond Si.", "Our list of phases has no other structure of this formula, so none was compared."], "structure": {"cell": {"a": 3.897, "c": 9.95}, "sites": [["Sc", "2a", 0, 0, 0], ["Ir", "2c", 0, 0.5, 0.25], ["Cu", "2d", 0, 0.5, 0.75], ["Si", "4e", 0, 0, 0.3848]], "relaxed_in": "r²SCAN", "before_relaxation": {"source": "a calculated one from the Open Quantum Materials Database", "space_group": "I-4m2", "cell": {"a": 3.911, "c": 9.975}, "sites": [["Sc", "2a", 0, 0, 0], ["Ir", "2c", 0, 0.5, 0.25], ["Cu", "2d", 0, 0.5, 0.75], ["Si", "4e", 0, 0, 0.3857]]}}, "values": {"formation_energy_eV_per_atom": -0.731, "energy_above_hull_meV_per_atom": 64, "cohesive_energy_eV_per_atom": 5.61, "band_gap_eV": 0.0, "states_at_fermi_level_per_eV_per_atom": 0.59, "unenhanced_sommerfeld_coefficient_mJ_per_K2_per_mol_of_atoms": 1.38, "density_g_per_cm3": 7.84, "volume_Å3_per_atom": 15.11, "magnetic_order": "none", "formation_energy_with_spin_orbit_eV_per_atom": -0.725, "band_gap_with_spin_orbit_eV": 0.0, "states_at_fermi_level_with_spin_orbit_per_eV_per_atom": 0.57, "dimensions_of_bonding": 3, "is_polar": false, "nearest_neighbours_Å": {"Si–Si": 2.29, "Cu–Si": 2.37, "Ir–Si": 2.37, "Sc–Si": 2.98}, "neighbours": {"Sc": "8 Si at 2.98 Å, 4 Ir at 3.16 Å and 4 Cu at 3.16 Å", "Ir": "4 Si at 2.37 Å, 4 Cu at 2.76 Å and 4 Sc at 3.16 Å [distorted cuboctahedron]", "Cu": "4 Si at 2.37 Å, 4 Ir at 2.76 Å and 4 Sc at 3.16 Å [distorted cuboctahedron]", "Si": "1 Si at 2.29 Å, 2 Ir at 2.37 Å, 2 Cu at 2.37 Å and 4 Sc at 2.98 Å"}, "shortest_distances_of_other_pairs_Å": {"Sc–Sc": 3.9, "Ir–Ir": 3.9, "Cu–Cu": 3.9}, "lowest_mixture_of_other_formulas": [{"formula": "ScIrSi", "space_group": "Pnma", "share_of_atoms": 0.392, "formation_energy_eV_per_atom": -1.234, "structure_is_from": "the Materials Project"}, {"formula": "ScCu2Si2", "space_group": "I4/mmm", "share_of_atoms": 0.346, "formation_energy_eV_per_atom": -0.527, "structure_is_from": "the Materials Project"}, {"formula": "Ir3Si5", "space_group": "P2_1/c", "share_of_atoms": 0.185, "formation_energy_eV_per_atom": -0.666, "structure_is_from": "the Materials Project"}, {"formula": "Cu4Si", "space_group": "P2_13", "share_of_atoms": 0.077, "formation_energy_eV_per_atom": -0.081, "structure_is_from": "our own calculations"}], "energy_above_that_mixture_meV_per_atom": 64}, "notes_on_the_results": {"notes": ["No lower state came from starting with parallel or opposed spins."]}, "run_times": {"relaxation_and_ground_state": ["The learned potential PET-MAD, first guess at the structure, which DFT may not use (5 atoms): 12 s on 4 vCPUs (AMD EPYC).", "r²SCAN single point, 9 runs: from 7 s (5 atoms, 512 k-points, light settings) to 31 s (10 atoms, 256 k-points, spin-polarised, light settings) on 4 vCPUs (AMD EPYC), summing to 2.0 min.", "r²SCAN single point (10 atoms, 288 k-points, spin-polarised, light settings): 18 s on 16 vCPUs (AMD EPYC).", "r²SCAN relaxation (5 atoms, 512 k-points, 6 steps): 17 s on 4 vCPUs (AMD EPYC).", "r²SCAN single point with band energies (5 atoms, 576 k-points, bands at 284 k-points): 16 s on 4 vCPUs (AMD EPYC).", "r²SCAN single point with density of states (5 atoms, 243 k-points, 1,944-point k-mesh for the density of states): 12 s on 4 vCPUs (AMD EPYC).", "r²SCAN+SOC single point with density of states (5 atoms, 243 k-points, 1,944-point k-mesh for the density of states): 12 s on 16 vCPUs (AMD EPYC).", "Together these used 20 vCPU-minutes."]}}